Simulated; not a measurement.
{"formula": "SiO2", "space_group": "P6_322", "property": "Raman spectrum", "method": {"name": "harmonic modes at Γ, from force constants, Born charges and Raman tensors by perturbation theory in r²SCAN, with Placzek's formula for a powder's areas at 532 nm and 300 K, off resonance", "program": "The DFT code, with our own scripts for the modes, their symmetries and their areas", "known_error": "In our tests on 40 insulators, half of 110 measured Raman lines were met within 1.4%, and nine in ten within 7%; the line of largest area was the one that is measured strongest in 8 of 10 crystals (whose spectra we took from memory), and no efficiency was set against a measured one."}, "notes": ["Strongest means of largest area. Widths aren't calculated, and a narrow line may stand taller.", "A mode whose frequency is imaginary or zero has no Raman strength.", "Only a few kinds of bond are examined in naming a mode's motion, so it may also stretch others.", "A negative frequency is an imaginary one.", "Stability away from Γ wasn't calculated.", "The remaining notes are on the crystal's structure and ground state.", "The gap in r²SCAN is typically 20 to 30% too narrow, by our tests."], "caution": "Some of these results are doubtful; see the notes after them.", "values": {"lines_allowed_by_symmetry": 13, "strongest_line_cm-1": 292, "strongest_line_percent_of_area": 94, "strongest_line_efficiency_1e-9_per_cm_per_sr": 34, "total_efficiency_1e-9_per_cm_per_sr": 36, "lines": [{"frequency_cm-1": -23, "symmetry": "E2", "area_percent_of_strongest": null, "kinetic_energy_and_motion": "O 68%, Si 32%"}, {"frequency_cm-1": -11, "symmetry": "E1", "area_percent_of_strongest": null, "kinetic_energy_and_motion": "O 100%"}, {"frequency_cm-1": 266, "symmetry": "E2", "area_percent_of_strongest": 2, "kinetic_energy_and_motion": "O 84%, Si 16%"}, {"frequency_cm-1": 292, "symmetry": "A1", "area_percent_of_strongest": 100, "kinetic_energy_and_motion": "O 98%"}, {"frequency_cm-1": 304, "symmetry": "E2", "area_percent_of_strongest": "<1", "kinetic_energy_and_motion": "O 90%"}, {"frequency_cm-1": 383, "symmetry": "E1", "area_percent_of_strongest": "<1", "kinetic_energy_and_motion": "O 96%"}, {"frequency_cm-1": 459, "symmetry": "E2", "area_percent_of_strongest": "<1", "kinetic_energy_and_motion": "O 68%, Si 32%"}, {"frequency_cm-1": 460, "symmetry": "E1", "area_percent_of_strongest": "<1", "kinetic_energy_and_motion": "O 62%, Si 38%"}, {"frequency_cm-1": 766, "symmetry": "A1", "area_percent_of_strongest": 1, "kinetic_energy_and_motion": "Si 98%"}, {"frequency_cm-1": 775, "symmetry": "E1", "area_percent_of_strongest": "<1", "kinetic_energy_and_motion": "Si 89%"}, {"frequency_cm-1": 777, "symmetry": "E2", "area_percent_of_strongest": 1, "kinetic_energy_and_motion": "Si 88%"}, {"frequency_cm-1": 1096, "symmetry": "E2", "area_percent_of_strongest": 1, "kinetic_energy_and_motion": "O 77%, Si 23%; stretches Si–O"}, {"frequency_cm-1": 1097, "symmetry": "E1", "area_percent_of_strongest": "<1", "kinetic_energy_and_motion": "O 77%, Si 23%; stretches Si–O"}], "optical_modes_by_where_symmetry_allows_them": {"Raman": "2A1 + 6E2", "infrared": "3A2", "Raman and infrared": "5E1", "neither Raman nor infrared": "3B1 + 3B2"}, "mean_electronic_permittivity": 2.09}, "measured": ["Measured on SiO2 (amorphous): electronic permittivity 2.098 (extrapolated from visible refractive index, refractive index dispersion).", "Measured on SiO2 (phase not stated): electronic permittivity 2.3 (from n squared).", "Measured on SiO2 (α-quartz, P3121): electronic permittivity 2.4."], "structure": {"cell": {"a": 5.035, "c": 8.565}, "sites": [["Si", "4f", "1/3", "2/3", 0.063], ["O", "2c", "1/3", "2/3", 0.25], ["O", "6g", 0.4129, 0, 0]], "relaxed_in": "r²SCAN", "starting_structure": "a calculated one from the Materials Project"}, "ground_state": {"method": "r²SCAN", "program": "dft", "energy_above_hull_meV_per_atom": 13, "magnetic_order": "none"}, "notes_on_the_results": {"notes": ["In the vibration at 292 cm⁻¹, with the largest move of an atom taken as 0.1 Å, the first-order changes of length include +0.01 to +0.02 Å for Si–O (1.60 to 1.61 Å long).", "The lowest frequency is too near zero to tell whether the crystal would distort, since for such a vibration a real one under 30 cm⁻¹ can't be told from an imaginary one.", "Polar modes are given at their transverse frequencies, with only the Raman area that is scattered within about 15 cm⁻¹ of those. Their longitudinal and oblique waves scatter at other frequencies, up to 1290 cm⁻¹, and are left out of the lines, the total and the shares.", "The remaining notes are on the crystal's structure and ground state.", "The crystal lies 13 meV per atom above another structure of this formula, a measured one (COD 9005017) in space group P3_221."]}, "run_times": {"this_property": ["r²SCAN DFPT Γ-point phonons, permittivity and Born charges with their ground state (12 atoms, 75 k-points, further k-points of its own for the field's response): 22 s on 16 vCPUs (AMD EPYC).", "r²SCAN DFPT Raman tensors and χ⁽²⁾ with their ground state (12 atoms, 18 k-points, 75-point k-mesh for the density and further k-points of its own for the field's response): 22 s on 16 vCPUs (AMD EPYC).", "Together these used 12 vCPU-minutes."]}}